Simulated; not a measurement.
{"formula": "SrPdTeO6", "space_group": "P312", "property": "orbital make-up of the electronic states", "method": {"name": "r²SCAN, with Löwdin's projections of the states", "program": "our DFT code", "known_error": "In our tests on 61 crystals, our DFT code and VASP agreed within 0.05 eV on a centre and 1 point on a share nine times in ten, but another choice of orbitals often changes a share by 10 to 60% of itself, and typically moves a centre by 0.1 eV, or by 0.3 for an early metal's d and 0.7 for a metal's p."}, "notes": ["Our DFT code projects the states on free atoms' orbitals, made orthogonal by Löwdin's method, and our own script averages over energy, so counts and shares are approximate.", "A shell's centre is the mean energy of the middle 80% of its filled states, over all its element's atoms, and its marks are the means around their 10% and 90% points. Its count includes its share of the bonds, so a formally empty shell has one too.", "What a shell has below the lowest energy that is counted, as in the 2s bands of N, O and F, is left out, so its count can be short.", "Energies are from the valence-band top, and states are counted down to −12 eV, or −17 for Te 5s. A shell may have gaps between its marks, so its centre is a mean and needn't be a level. Weight in a distant band can pull a mark far out, and the centre too.", "The shares of the highest filled and the lowest empty state are means over any states that are degenerate with them. Those within 0.3 eV can differ, since a flatter band nearby can outweigh that state.", "The rest of the states lies in shells that aren't named, such as most elements' outer s, or in no orbital, as between the atoms. Most metals' empty p shells aren't projected on, so their neighbours' counts and shares take in part of that weight.", "The empty d shell of Sr is projected on for the shares, and not for the counts.", "The d shell of Sr is wide enough to take in part of the neighbours' states, so its weight in the filled states can be too high.", "These states are calculated without spin–orbit coupling, which would split Te 5p.", "The remaining notes are on the crystal's structure and ground state.", "In our tests on compounds of Rh, Ir, Pd, Pt or Au with oxygen or a halogen, the gap in r²SCAN was typically 30 to 50% narrower than HSE06's, which may itself be too wide."], "values": {"filled_shells": {"Pd 4d": {"electrons_per_atom": 7.8, "centre_eV": -3.46, "lower_mark_eV": -6.0, "upper_mark_eV": -0.4}, "Te 5s": {"electrons_per_atom": 0.7, "centre_eV": -9.38, "lower_mark_eV": -9.6, "upper_mark_eV": -6.7}, "Te 5p": {"electrons_per_atom": 1.2, "centre_eV": -5.38, "lower_mark_eV": -6.3, "upper_mark_eV": -2.6}, "O 2p": {"electrons_per_atom": 5.0, "centre_eV": -2.66, "lower_mark_eV": -5.7, "upper_mark_eV": -0.7}}, "shares_within_0.3_eV_of_the_valence_band_top_percent": {"O 2p": 69, "Pd 4d": 28, "Sr 4d": 1, "Te 5p": 1, "the rest": 2}, "shares_within_0.3_eV_of_the_conduction_band_bottom_percent": {"O 2p": 45, "Pd 4d": 43, "Te 5p": 2, "Sr 4d": 2, "the rest": 9}, "shares_of_the_highest_filled_state_percent": {"O 2p": 72, "Pd 4d": 25, "Te 5s": 1, "the rest": 1}, "shares_of_the_lowest_empty_state_percent": {"Pd 4d": 44, "O 2p": 41, "Sr 4d": 3, "Te 5p": 3, "the rest": 10}}, "structure": {"cell": {"a": 5.193, "c": 5.425}, "sites": [["Sr", "1a", 0, 0, 0], ["Pd", "1d", "1/3", "2/3", 0.5], ["Te", "1f", "2/3", "1/3", 0.5], ["O", "6l", 0.3756, 0.0094, 0.7004]], "relaxed_in": "r²SCAN", "starting_structure": "a calculated one, made by putting other elements into a structure from the Materials Project or the Crystallography Open Database and relaxing it with the learned potential PET-OMat"}, "ground_state": {"method": "r²SCAN", "program": "our DFT code", "energy_above_hull_meV_per_atom": 0, "magnetic_order": "none"}, "run_times": {"this_property": ["Our DFT code, r²SCAN single point with density of states, 2 runs (9 atoms, 180 k-points, 1,690-point k-mesh for the density of states): 11 to 13 s each on 16 vCPUs (AMD EPYC).", "Of these, the runs added for the analysis of the shells (methods run: r²SCAN) used 2.9 vCPU-minutes.", "Of these, the runs added for the analysis of the band edges (methods run: r²SCAN) used 3.5 vCPU-minutes.", "A calculation may also rest on runs that weren't added for it."]}}